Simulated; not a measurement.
{"formula": "YS2", "space_group": "P2_1/c", "property": "refractive index and optical absorption", "method": {"name": "r²SCAN by independent particles, moved to HSE06's gap, without excitons, local fields, phonons or spin–orbit coupling", "program": "dft", "known_error": "In our tests on 54 crystals with direct gaps over 1.2 eV, it missed the refractive index measured below the gap by 3% on average, while Abbe numbers were about a quarter too high, and absorption near the edge was often only half the measured."}, "notes": ["Local fields, which are strong in a molecule or a molecular ion, would lower the index most along its bonds, and can halve the birefringence.", "The onsets share the error of HSE06's gap. In our tests on 150 semiconductors to which it gave 1 to 4 eV, HSE06 missed the measured gap by 0.3 eV on average, and was up to about 1 eV too narrow in ionic ones."], "caution": "Some of these results are doubtful; see the notes after them.", "values": {"refractive_index_at_long_wavelengths": 2.86, "electronic_permittivity": 8.19, "refractive_index_at_589_nm": 3.18, "refractive_index_at_589_nm_by_polarisation": {"along a": 2.79, "along b": 3.17, "along c": 3.53}, "birefringence_at_long_wavelengths": 0.461, "birefringence_at_589_nm": 0.739, "abbe_number": null, "onset_of_direct_absorption_at_1_per_μm_eV": 2.74, "onset_above_band_gap_eV": 1.62, "onset_of_direct_absorption_at_10_per_μm_eV": 2.81, "direct_absorption_at_589_nm_per_μm": 0.03, "efficiency_of_an_ideal_solar_cell_0.5_μm_thick_by_direct_absorption_percent": 3.7}, "structure": {"cell": {"a": 7.896, "b": 3.908, "c": 7.86, "beta": 90.22}, "sites": [["Y", "4e", 0.2245, 0.2118, 0.371], ["S", "4e", 0.1312, 0.7377, 0.1259], ["S", "4e", 0.4964, 0.6602, 0.3894]], "relaxed_in": "r²SCAN", "starting_structure": "a calculated one from the Alexandria database"}, "ground_state": {"method": "r²SCAN", "program": "dft", "energy_above_hull_meV_per_atom": 17, "magnetic_order": "none"}, "notes_on_the_results": {"notes": ["Every transition is moved up by 0.51 eV, which makes the least direct gap 1.99 eV, as in HSE06. The band gap in HSE06 is 1.12 eV, and without phonons nothing is absorbed between the two.", "The transition across r²SCAN's least direct gap, at Γ, is forbidden or nearly so: its Kane energy 2|p|²/m is under 0.01 eV. The first transition at that point whose mean Kane energy is 1 eV or more lies 1.41 eV higher.", "Direct absorption that is under 1 per μm, but can still matter in a thick piece, begins at the least direct gap of 1.99 eV.", "Some polarisation reaches 1 per μm at 2.64 eV, and at 2.76 eV all of them do, a spread of 0.12 eV. The first polarisation lies at 25° from a and the last at 13° from a, 39° apart.", "Up to 9 eV, the mean ε₂, smoothed by 0.1 eV, has peaks of 7.6 at 3.2 eV and 12 at 6.0 eV.", "Light of 589 nm lies above the direct gap, so the index there is the real part of a complex one, which we haven't tested and which can change fast with the wavelength. The mean index rises by 0.4063 from 656 to 486 nm, for an Abbe number of 5.4, which doesn't count, since the crystal absorbs at or near those wavelengths.", "Sunlight (AM1.5G) offers 43.7 mA/cm² above the band gap of 1.12 eV, of which a film 500 nm thick on a mirror, with no reflection at its front, absorbs 5.1 by direct transitions. With only the radiative loss of a perfect absorber with that gap, a film's efficiency would be 3.7%. With so indirect a gap a real film also absorbs with a phonon's help, as silicon does, and could be far more efficient.", "The remaining notes are on the crystal's structure and ground state.", "Another structure of this formula, one from OQMD in space group C2/m, lies 14 meV per atom below the crystal.", "At its size, the gap in r²SCAN is typically 20 to 40% too narrow, by our tests, and can be under half the real one."]}, "run_times": {"this_property": ["HSE06 single point with band energies (12 atoms, 72 k-points, bands at 2 k-points): 29 s on 16 vCPUs (AMD EPYC).", "r²SCAN single point with independent-particle optics (12 atoms, 150 k-points, 75-point k-mesh for the optics, 113 bands, k·p interpolation between the k-points): 64 s on 4 vCPUs (AMD EPYC).", "r²SCAN single point with independent-particle optics (12 atoms, 150 k-points, 1 k-point for the optics, 38 empty bands): 25 s on 4 vCPUs (AMD EPYC).", "Together these used 14 vCPU-minutes."]}}